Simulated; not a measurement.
{"formula": "Y6Co2In", "space_group": "Immm", "property": "magnetic ground state among collinear orders", "method": {"name": "r²SCAN", "program": "dft", "known_error": "On metals of V to Ni other than oxides and halides in our tests, it told rightly whether a magnet has a net moment or is an antiferromagnet in 82 of 96, made strong magnets' net moments 14% too large on average, and gave moments to 13 of 22 that have no magnetic order. Its competing phases and elements may have used any of our builds. Put on one zero, their energies agreed within 0.13 meV per atom in nine of ten, but about one magnetic run in fifty ended in another state."}, "notes": ["The moments are spins alone, and a site's is that within a sphere whose radius is about 0.4 of its atom's shortest bond.", "A label such as Y1 counts that element's sites, in the structure's order.", "The polarisation is averaged over about 0.1 eV.", "Moments that are too large can reverse the polarisation's sign, as they do in iron.", "r²SCAN puts the magnetic metals Cr, Fe and Co too low in energy beside many of their compounds, so one that has been made can seem unstable, most of all where that element is among its competing phases.", "In our tests r²SCAN made most magnetic metals' net moments too large, a few by over half. A weak moment can be several times too large, and even a large one may not be real."], "caution": "Some of these results are doubtful; see the notes after them.", "structure": {"cell": {"a": 9.554, "b": 9.715, "c": 10.022}, "sites": [["Y", "8l", 0, 0.2869, 0.2276], ["Y", "8m", 0.2012, 0, 0.1827], ["Y", "8n", 0.2897, 0.3142, 0], ["Co", "4g", 0, 0.1148, 0], ["Co", "4i", 0, 0, 0.3922], ["In", "2b", 0, 0.5, 0.5], ["In", "2d", 0.5, 0, 0.5]], "relaxed_in": "r²SCAN", "starting_structure": "a calculated one from the Materials Project"}, "values": {"magnetic_order": "ferrimagnetic", "kind_of_order_is_decided_in_this_method": true, "net_moment_μB_per_formula_unit": 0.38, "magnetisation_T": 0.019, "site_moments_μB": {"Y1": -0.1, "Y2": -0.12, "Y3": -0.11, "Co1": 1.1, "Co2": 1.23, "In2": -0.03}, "spin_polarisation_at_fermi_level_percent": 0, "list_of_orders": [{"order": "parallel spins on Co1 and Co2", "energy_meV_per_magnetic_atom": 0}, {"order": "spins opposed in none of the Co2–Co2 pairs at 2.16 Å, none of the Co1–Co2 pairs at 4.09 Å and all at 6.16 Å", "energy_meV_per_magnetic_atom": 5.3}, {"order": "spins opposed in none of the Co2–Co2 pairs at 2.16 Å, none of the Co1–Co2 pairs at 4.09 Å and half at 6.16 Å", "energy_meV_per_magnetic_atom": 7.0}, {"order": "spins opposed in all of the Co2–Co2 pairs at 2.16 Å, all of the Co1–Co2 pairs at 4.09 Å and half at 6.16 Å (0.2 to 1.1 μB on Co)", "energy_meV_per_magnetic_atom": 33}]}, "ground_state": {"method": "r²SCAN", "program": "dft", "energy_above_hull_meV_per_atom": 13}, "notes_on_the_results": {"notes": ["By their coarse meshes of k-points, the list's energies can be several meV off.", "The sites' moments are largely cancelled by an opposed spin that is spread over the other atoms and between them.", "This is the lowest state found from 17 collinear starts. The list's distances and energies, per Co, are from rougher runs with fewer k-points, on the structure relaxed from parallel spins. With the two compared states relaxed and with the full k-points, the best other state whose large spins aren't parallel lies 4.9 meV per Co higher. The list leaves out further states, from +14.0 up."]}}